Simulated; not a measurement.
{"formula": "Sb2Se3", "space_group": "Pnma", "property": "sound speeds, the Debye temperature, and rough estimates of the thermal conductivity", "method": {"name": "Christoffel's equation for sound, starting from the crystal as relaxed in r²SCAN", "program": "VASP 6.6.1", "run_in": "r²SCAN", "by_quantity": ["Debye temperature, longitudinal speed of sound, transverse speed of sound: r²SCAN, from the elastic constants"], "in_general": "The elastic constants, from strained cells in the ground state's own method, give the speeds and the Debye temperature. Cahill's model gives the conductivity of a glass, and Slack's formula a rough one for the crystal, with no scattering calculated and the anharmonicity guessed from Poisson's ratio. In our test on 51 measured crystals, with r²SCAN's elastic constants, Slack's was typically off by a factor of 2.6, either way. The ground state's own program gives the stresses. Our own scripts fit the elastic constants to them, and apply the published formulas."}, "caution": "Some of these results are doubtful; see the notes after them.", "structure": {"cell": {"a": 12.448, "b": 4.001, "c": 11.766}, "sites": [["Sb", "4c", 0.0372, 0.25, 0.1708], ["Sb", "4c", 0.3606, 0.25, 0.9634], ["Se", "4c", 0.0503, 0.25, 0.6268], ["Se", "4c", 0.2052, 0.25, 0.3098], ["Se", "4c", 0.3719, 0.25, 0.5541]], "relaxed_in": "r²SCAN", "starting_structure": "a measured one from the Crystallography Open Database"}, "values": {"longitudinal_sound_speed_of_a_polycrystal_in_km/s": 2.45, "shear_sound_speed_of_a_polycrystal_in_km/s": 1.39, "Debye_mean_of_the_sound_speeds_in_km/s": 1.44, "highest_sound_speed_in_any_direction_in_km/s": 3.76, "lowest_sound_speed_in_any_direction_in_km/s": 0.82, "acoustic_impedance_of_a_polycrystal_in_MRayl": 13.3, "Debye_temperature_from_the_elastic_constants_in_K": 139, "least_lattice_thermal_conductivity_at_300_K_by_Cahill's_model_in_W/(m_K)": 0.3, "lattice_thermal_conductivity_at_300_K_by_Slack's_formula_in_W/(m_K)": 0.5}, "notes_on_the_results": {"notes": ["Sound, from the elastic constants by VASP's r²SCAN: in a polycrystal 2.45 km/s lengthwise and 1.39 in shear, from a bulk modulus of 18.7 GPa, a shear modulus of 10.4 GPa and a density of 5.45 g/cm³. Its acoustic impedance is 13.3 MRayl.", "The three waves' speeds in km/s are 1.81, 1.47 and 0.82 along a; 3.76, 1.94 and 0.82 along b; 2.30, 1.94 and 1.47 along c. Over all directions they range from 0.82 to 3.76.", "Debye temperature: 139 K, from a mean speed of 1.44 km/s, which is over the single crystal's directions and weights the slowest waves most.", "Cahill's model gives 0.30 W/(m K) at 300 K for the conductivity that its lattice would have as a glass, which is roughly the least that it could have.", "Slack's formula gives 0.46 W/(m K) at 300 K, for 20 atoms in the primitive cell and a Grüneisen parameter of 1.57, which is only guessed from Poisson's ratio, 0.26. No scattering of phonons was calculated.", "Its strongest bonds join up in one direction at most, so the forces between its chains, molecules, ions or lone atoms set most of its speeds. Vibrations, which are left out, would soften those forces. r²SCAN has no long-range dispersion forces, so any speed that rests on contacts between neutral layers, chains or molecules is unsure."], "on_the_method": {"caveats": ["Its strongest bonds join up in one direction at most, so the forces between its chains, molecules, ions or lone atoms set most of its speeds. Vibrations, which are left out, would soften those forces. r²SCAN has no long-range dispersion forces, so any speed that rests on contacts between neutral layers, chains or molecules is unsure."]}}, "run_times": {"this_calculation": ["The learned potential PET-OMat, finite-difference Hessian to precondition DFT's relaxation, 7 runs (20 atoms): 9 to 12 s each on 4 vCPUs (AMD EPYC), summing to 77 s.", "VASP, r²SCAN relaxation in a fixed cell for the elastic constants, 7 runs (20 atoms, 32 k-points): from 11 min (2 steps) to 33 min (7 steps) on 16 vCPUs, summing to 2.2 h.", "Together these used 35 vCPU-hours."]}}